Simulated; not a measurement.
{"formula": "GeSe2", "space_group": "I-42d", "property": "second-order optical susceptibility", "method": {"name": "r²SCAN perturbation theory to third order, for the electrons at low frequency with the ions held, on the structure from r²SCAN+rVV10", "program": "The DFT code, with our own scripts for the figures over directions", "known_error": "In our tests on 17 crystals with gaps over 1.5 eV in r²SCAN, a main entry was typically 15% from the one measured with infrared light and at worst 3 times it, in NaNO₂, and small entries were far rougher."}, "notes": ["The response has local fields but no excitons, and keeps r²SCAN's own gap, which is about 1.8 eV on its k-mesh, though a mesh can miss the band edges.", "d is half of χ⁽²⁾, in Voigt's notation with x, y and z along a, b and c. Symmetry, and Kleinman's at low frequency, gives the entries that aren't listed, and all change sign in the inverted crystal.", "A powder's d is Kurtz and Perry's root mean square over orientations, which ignores phase matching. The largest d is a size, without its sign.", "Miller's ratio is the powder's d over the cube of the mean linear susceptibility.", "The remaining notes are on the crystal's structure and ground state.", "The gap in r²SCAN+rVV10 is typically 20 to 30% too narrow, by our tests."], "caution": "Some of these results are doubtful; see the notes after them.", "values": {"powder_d_pm_per_V": 49.2, "largest_d_with_pump_and_harmonic_polarised_alike_pm_per_V": 67.3, "light_polarised_for_that_d": "at θ = 55° from z and φ = 45° from x", "d_pm_per_V": {"d14": 58.2}, "refractive_indices_for_light_polarised": {"across c": 2.605, "along c": 2.686}, "miller_ratio_pm_per_V": 0.236}, "measured": ["Measured on GeSe2 (phase not stated): refractive index 2.83 (at 589 nm, middle principal value).", "Measured on GeSe2 (phase not stated): refractive index 3.32 (at 589 nm, greatest principal value)."], "structure": {"cell": {"a": 5.798, "c": 9.629}, "sites": [["Ge", "4a", 0, 0, 0], ["Se", "8d", 0.2474, 0.25, 0.125]], "relaxed_in": "r²SCAN+rVV10", "starting_structure": "a calculated one from the Materials Project"}, "ground_state": {"method": "r²SCAN+rVV10", "program": "dft", "energy_above_hull_meV_per_atom": 0, "magnetic_order": "none"}, "notes_on_the_results": {"notes": ["The k-points, the basis and the real-space grids leave an error of up to about 5% of the largest entry of χ⁽²⁾. That is the program's own bound, whose part from the k-points was 2 to 25 times the true error in our tests."]}, "run_times": {"this_property": ["r²SCAN DFPT Raman tensors and χ⁽²⁾ with their ground state (6 atoms, 4×4×4 k-mesh, 6×6×6 k-mesh for the field's response in a reduced basis): 7.5 min on 16 vCPUs (AMD EPYC)."]}}